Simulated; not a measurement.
{"series": "Selective deposition: Zr(NMe₂)₄ [tetrakis(dimethylamido)zirconium] on each surface", "what_changes": "the surface", "about": "These values are gathered from the members' own records, and the series may have further members that aren't given here. A pair of members is compared in the methods that have both. The methods disagree on it if two put it in opposite orders, each by more than any stated margin, and it's otherwise too close to tell if one is within that margin. Signs are counted likewise. A percentage is null where the mean size is within the margin. Agreement between methods doesn't show that they're right.", "quantities": [{"quantity": "the whole molecule's adsorption energy, in eV", "methods_and_checks": ["Plane-wave PAW DFT on slabs in the DFT code. Learned potentials proposed the structures, r²SCAN+rVV10 converged them, and any other method is a single point on those. Energies have no zero-point terms. The fastest of the searched reactions is taken for each member, by transition-state theory at 250 °C and 10 Pa, so its sort can change along the series. No rate can exceed the gas's collisions with a site. A star marks what is bound to the surface, and an amorphous face is one small patch, whose sites may not be typical. A product can fall back until its by-product leaves, or until a further step uses it up, which is assumed to take a second. An H atom that splits off an arriving molecule on a metal is assumed not to return. This method's transition states missed our check against measurements: r²SCAN+rVV10 put 18 of 19, mostly of small molecules on silicon and metals, lower against the gas than experiments do, and was off by 0.38 eV on average (76% of their mean size, or 3.7 decades in a rate at 250 °C), and rev-vdW-DF2 by 0.30 eV (59%). A second check judged r²SCAN+rVV10's mean errors by pass marks that we fixed beforehand. Its measurements are mostly of small molecules, and its desorptions mostly of weakly bound ones, near 200 K. The 55 free-energy barriers to desorption from metals were 22% off, mostly too high, which passes, but is no better than guessing one value for all (rev-vdW-DF2 was 30% off, mostly too low, and misses). Without Au and Ag r²SCAN+rVV10's error is 32%, which would miss. The 31 on bare oxides and graphite were 18% off, which passes (rev-vdW-DF2 was 29% off, and misses). The 20 prefactors of desorption were 1.5 decades off, mostly too high, which only just passes, but is no better than guessing one value for all. The 16 free-energy barriers to a first reaction on metals were 26% off, mostly too low, which misses (rev-vdW-DF2 was 26% off, mostly too low, and misses). The 14 free-energy barriers to a layer's decomposition on metals were 51% off, mostly too high, which misses, and is no better than guessing one value for all (rev-vdW-DF2 was 50% off, and misses). The worst was four times too high, in a perfect layer that left its fragments no free site, and 3 more layers gave no value. The 10 chances that a precursor reacts at a collision were 4.2 decades off, too high in 8, which misses, and is no better than guessing one value for all (rev-vdW-DF2 was 4.0 decades off, too high in 8, and misses). About half of those references are our estimates from the dose that saturates a face, whereas the calculation is for its best site. The 12 chances that H₂ or CH₄ reacts at a collision with a metal were 1.6 decades off, too high in 12, which passes (rev-vdW-DF2 was 1.0 decades off, too high in 10, and passes). The 43 full layers' densities were 27% off, which misses. On metals the outcome was right for 42 of 43 molecules that react on heating, and 18 of 27 that leave whole, which misses. Another 5 of its slowest cases hadn't ended. No rate was checked for a precursor of Mo, Ru or Hf, on a native oxide, or for any precursor on a layer. These are calculated steps on ideal slabs, and no forecast of whether or where a film grows, even where the methods agree. A rule that we built on such steps called 22 of 50 published cases of selective deposition rightly (44%), where always saying “no selectivity” gets 25."], "members": [{"member": "Cu₂O(100) with 5.6 bridging OH per nm² (a model of copper's native oxide)", "note": "The face has rearranged under the bound molecule, in that 2 of its Cu–O bonds parted. The binding includes that, and no barrier to it was searched for.", "r²SCAN+rVV10": -1.81, "rev-vdW-DF2": -1.17, "optB88-vdW": -1.54, "HSE06-D3(BJ)": -1.54}, {"member": "TiN(111), with a full layer of O in the places of the next N, and H on one O in three", "note": "No bound state of the whole molecule was found. The search for poses also met a reacted state (Zr(NMe₂)₄ → ZrC₈H₂₄N₄(H₂)*, with what it took from the face in brackets) at about -3.9 eV in r²SCAN+rVV10, below the bound molecule and every product on the surface that is given. No path to it is given, so the molecule may be held more firmly than these values and rates suggest. Our oxidised TiN ends in a closed, ordered layer, in which each O is bonded to three Ti, with no terminal OH or open Ti. In r²SCAN+rVV10 at 250 °C, eight inhibitors reacted 3 to 26 decades more slowly on it than on our amorphous TiO₂, so a real, disordered oxide on TiN may be far more reactive."}, {"member": "a disordered RuO₂ layer on Ru(0001), with 3.8 OH per nm² (a model of ruthenium's native oxide)", "note": "The face has rearranged under the bound molecule, in that 1 of its Ru–O bonds parted. The binding includes that, and no barrier to it was searched for. In r²SCAN+rVV10 the sizes of the face's moments grow by 3 μB in all under the bound molecule, and the binding includes that change.", "r²SCAN+rVV10": -3.88, "rev-vdW-DF2": -3.1, "optB88-vdW": -3.48}, {"member": "amorphous Si₃N₄ with 4.3 NH₂ and 4.3 NH per nm²", "r²SCAN+rVV10": -1.21, "rev-vdW-DF2": -0.99, "optB88-vdW": -1.33, "HSE06-D3(BJ)": -1.31, "ωB97M-V": -1.31}, {"member": "bare Co(0001)", "note": "The bound molecule comes within 2.5 Å of its periodic image, so its energy includes that contact.", "r²SCAN+rVV10": -2.76, "rev-vdW-DF2": -2.36, "optB88-vdW": -2.58}, {"member": "bare Cu(111)", "note": "The bound molecule comes within 2.7 Å of its periodic image, so its energy includes that contact.", "r²SCAN+rVV10": -2.07, "rev-vdW-DF2": -1.43, "optB88-vdW": -1.67}, {"member": "bare Mo(110)", "note": "The bound molecule comes within 3.0 Å of its periodic image, so its energy includes that contact.", "r²SCAN+rVV10": -3.87, "rev-vdW-DF2": -3.4, "optB88-vdW": -3.41}, {"member": "bare Ru(0001)", "note": "The bound molecule comes within 2.8 Å of its periodic image, so its energy includes that contact.", "r²SCAN+rVV10": -4.11, "rev-vdW-DF2": -3.35, "optB88-vdW": -3.33}, {"member": "bare TiN(100)", "r²SCAN+rVV10": -3.19, "rev-vdW-DF2": -2.66, "optB88-vdW": -2.96}, {"member": "bare W(110)", "r²SCAN+rVV10": -4.17, "rev-vdW-DF2": -3.57, "optB88-vdW": -3.51}, {"member": "hydroxylated monoclinic ZrO₂(-111), with 4.5 bridging OH per nm²", "note": "The face has rearranged under the bound molecule, in that 1 of its Zr–O bonds parted. The binding includes that, and no barrier to it was searched for.", "r²SCAN+rVV10": -3.07, "rev-vdW-DF2": -2.44, "optB88-vdW": -2.83, "HSE06-D3(BJ)": -3.25, "ωB97M-V": -3.32}, {"member": "methylated amorphous SiO₂ (a model of SiOCH), with 2.8 Si–CH₃ and 1.4 OH per nm²", "r²SCAN+rVV10": -1.27, "rev-vdW-DF2": -1.06, "optB88-vdW": -1.42, "HSE06-D3(BJ)": -1.28, "ωB97M-V": -1.4}]}, {"quantity": "the energy of the fastest reaction's top, from the reactants, in eV", "methods_and_checks": ["Plane-wave PAW DFT on slabs in the DFT code. Learned potentials proposed the structures, r²SCAN+rVV10 converged them, and any other method is a single point on those. Energies have no zero-point terms. The fastest of the searched reactions is taken for each member, by transition-state theory at 250 °C and 10 Pa, so its sort can change along the series. No rate can exceed the gas's collisions with a site. A star marks what is bound to the surface, and an amorphous face is one small patch, whose sites may not be typical. A product can fall back until its by-product leaves, or until a further step uses it up, which is assumed to take a second. An H atom that splits off an arriving molecule on a metal is assumed not to return. This method's transition states missed our check against measurements: r²SCAN+rVV10 put 18 of 19, mostly of small molecules on silicon and metals, lower against the gas than experiments do, and was off by 0.38 eV on average (76% of their mean size, or 3.7 decades in a rate at 250 °C), and rev-vdW-DF2 by 0.30 eV (59%). A second check judged r²SCAN+rVV10's mean errors by pass marks that we fixed beforehand. Its measurements are mostly of small molecules, and its desorptions mostly of weakly bound ones, near 200 K. The 55 free-energy barriers to desorption from metals were 22% off, mostly too high, which passes, but is no better than guessing one value for all (rev-vdW-DF2 was 30% off, mostly too low, and misses). Without Au and Ag r²SCAN+rVV10's error is 32%, which would miss. The 31 on bare oxides and graphite were 18% off, which passes (rev-vdW-DF2 was 29% off, and misses). The 20 prefactors of desorption were 1.5 decades off, mostly too high, which only just passes, but is no better than guessing one value for all. The 16 free-energy barriers to a first reaction on metals were 26% off, mostly too low, which misses (rev-vdW-DF2 was 26% off, mostly too low, and misses). The 14 free-energy barriers to a layer's decomposition on metals were 51% off, mostly too high, which misses, and is no better than guessing one value for all (rev-vdW-DF2 was 50% off, and misses). The worst was four times too high, in a perfect layer that left its fragments no free site, and 3 more layers gave no value. The 10 chances that a precursor reacts at a collision were 4.2 decades off, too high in 8, which misses, and is no better than guessing one value for all (rev-vdW-DF2 was 4.0 decades off, too high in 8, and misses). About half of those references are our estimates from the dose that saturates a face, whereas the calculation is for its best site. The 12 chances that H₂ or CH₄ reacts at a collision with a metal were 1.6 decades off, too high in 12, which passes (rev-vdW-DF2 was 1.0 decades off, too high in 10, and passes). The 43 full layers' densities were 27% off, which misses. On metals the outcome was right for 42 of 43 molecules that react on heating, and 18 of 27 that leave whole, which misses. Another 5 of its slowest cases hadn't ended. No rate was checked for a precursor of Mo, Ru or Hf, on a native oxide, or for any precursor on a layer. These are calculated steps on ideal slabs, and no forecast of whether or where a film grows, even where the methods agree. A rule that we built on such steps called 22 of 50 published cases of selective deposition rightly (44%), where always saying “no selectivity” gets 25."], "members": [{"member": "Cu₂O(100) with 5.6 bridging OH per nm² (a model of copper's native oxide)", "note": "O–H* + Zr(NMe₂)₄ → O–Zr(NMe₂)₃* + HNMe₂. A path with no barrier was found. Its path starts from a shallow minimum 0.35 eV above the bound molecule in r²SCAN+rVV10, so a molecule that has settled needs at least that much. The face has rearranged under the bound molecule, in that 2 of its Cu–O bonds parted. The binding includes that, and no barrier to it was searched for."}, {"member": "TiN(111), with a full layer of O in the places of the next N, and H on one O in three", "note": "O–H* + Zr(NMe₂)₄ → O–Zr(NMe₂)₃* + HNMe₂, with further changes of bonds. A path with no barrier was found. Bonds other than its own changed too, and the energies include that. The search for poses also met a reacted state (Zr(NMe₂)₄ → ZrC₈H₂₄N₄(H₂)*, with what it took from the face in brackets) at about -3.9 eV in r²SCAN+rVV10, below the bound molecule and every product on the surface that is given. No path to it is given, so the molecule may be held more firmly than these values and rates suggest. Our oxidised TiN ends in a closed, ordered layer, in which each O is bonded to three Ti, with no terminal OH or open Ti. In r²SCAN+rVV10 at 250 °C, eight inhibitors reacted 3 to 26 decades more slowly on it than on our amorphous TiO₂, so a real, disordered oxide on TiN may be far more reactive."}, {"member": "a disordered RuO₂ layer on Ru(0001), with 3.8 OH per nm² (a model of ruthenium's native oxide)", "note": "O–H* + Zr(NMe₂)₄ → O–Zr(NMe₂)₃* + HNMe₂. In r²SCAN+rVV10 its products lie 1.08 eV above that top, which can matter more to its rate. The face has rearranged under the bound molecule, in that 1 of its Ru–O bonds parted. The binding includes that, and no barrier to it was searched for. In r²SCAN+rVV10 the sizes of the face's moments grow by 3 μB in all under the bound molecule, and the binding includes that change.", "r²SCAN+rVV10": -3.73, "rev-vdW-DF2": -2.94, "optB88-vdW": -3.3}, {"member": "amorphous Si₃N₄ with 4.3 NH₂ and 4.3 NH per nm²", "note": "N–H* + Zr(NMe₂)₄ → N–Zr(NMe₂)₃* + HNMe₂. A neighbouring proton served, and at the path's end its group hasn't got the reacting group's own in return. In r²SCAN+rVV10 its products lie 0.57 eV above that top, which can matter more to its rate.", "r²SCAN+rVV10": -0.96, "rev-vdW-DF2": -0.68, "optB88-vdW": -0.98, "HSE06-D3(BJ)": -0.95, "ωB97M-V": -1.0}, {"member": "bare Co(0001)", "note": "Zr(NMe₂)₄ → C₈H₂₃N₄Zr* + H*, by C–H scission. The bound molecule comes within 2.5 Å of its periodic image, so its energy includes that contact.", "r²SCAN+rVV10": -2.13, "rev-vdW-DF2": -1.68, "optB88-vdW": -1.82}, {"member": "bare Cu(111)", "note": "Zr(NMe₂)₄ → C₈H₂₃N₄Zr* + H*, by C–H scission. The bound molecule comes within 2.7 Å of its periodic image, so its energy includes that contact.", "r²SCAN+rVV10": -1.21, "rev-vdW-DF2": -0.68, "optB88-vdW": -0.86}, {"member": "bare Mo(110)", "note": "Zr(NMe₂)₄ → C₈H₂₃N₄Zr* + H*, by C–H scission. The bound molecule comes within 3.0 Å of its periodic image, so its energy includes that contact.", "r²SCAN+rVV10": -3.41, "rev-vdW-DF2": -2.98, "optB88-vdW": -2.93}, {"member": "bare Ru(0001)", "note": "Zr(NMe₂)₄ → C₈H₂₃N₄Zr* + H*, by C–H scission. The bound molecule comes within 2.8 Å of its periodic image, so its energy includes that contact.", "r²SCAN+rVV10": -3.69, "rev-vdW-DF2": -2.96, "optB88-vdW": -2.85}, {"member": "bare TiN(100)", "note": "Zr(NMe₂)₄ → C₈H₂₃N₄Zr* + H*, by C–H scission, on the face's metal atoms.", "r²SCAN+rVV10": -2.29, "rev-vdW-DF2": -1.72, "optB88-vdW": -1.99}, {"member": "bare W(110)", "note": "Zr(NMe₂)₄ → C₈H₂₃N₄Zr* + H*, by C–H scission.", "r²SCAN+rVV10": -3.78, "rev-vdW-DF2": -3.21, "optB88-vdW": -3.09}, {"member": "hydroxylated monoclinic ZrO₂(-111), with 4.5 bridging OH per nm²", "note": "O–H* + Zr(NMe₂)₄ → O–Zr(NMe₂)₃* + HNMe₂. Its top is the highest structure on the lowest way through all that DFT's search calculated, and may be no true saddle. The face has rearranged under the bound molecule, in that 1 of its Zr–O bonds parted. The binding includes that, and no barrier to it was searched for.", "r²SCAN+rVV10": -2.92, "rev-vdW-DF2": -2.32, "optB88-vdW": -2.69, "HSE06-D3(BJ)": -3.09, "ωB97M-V": -3.06}, {"member": "methylated amorphous SiO₂ (a model of SiOCH), with 2.8 Si–CH₃ and 1.4 OH per nm²", "note": "O–H* + Zr(NMe₂)₄ → O–Zr(NMe₂)₃* + HNMe₂. A path with no barrier was found."}]}, {"quantity": "the fastest reaction's effective free-energy barrier G at 250 °C and 10 Pa, in eV, such that its rate for a site is (kT/h) exp(−G/kT)", "methods_and_checks": ["Plane-wave PAW DFT on slabs in the DFT code. Learned potentials proposed the structures, r²SCAN+rVV10 converged them, and any other method is a single point on those. Energies have no zero-point terms. The fastest of the searched reactions is taken for each member, by transition-state theory at 250 °C and 10 Pa, so its sort can change along the series. No rate can exceed the gas's collisions with a site. A star marks what is bound to the surface, and an amorphous face is one small patch, whose sites may not be typical. A product can fall back until its by-product leaves, or until a further step uses it up, which is assumed to take a second. An H atom that splits off an arriving molecule on a metal is assumed not to return. This method's transition states missed our check against measurements: r²SCAN+rVV10 put 18 of 19, mostly of small molecules on silicon and metals, lower against the gas than experiments do, and was off by 0.38 eV on average (76% of their mean size, or 3.7 decades in a rate at 250 °C), and rev-vdW-DF2 by 0.30 eV (59%). A second check judged r²SCAN+rVV10's mean errors by pass marks that we fixed beforehand. Its measurements are mostly of small molecules, and its desorptions mostly of weakly bound ones, near 200 K. The 55 free-energy barriers to desorption from metals were 22% off, mostly too high, which passes, but is no better than guessing one value for all (rev-vdW-DF2 was 30% off, mostly too low, and misses). Without Au and Ag r²SCAN+rVV10's error is 32%, which would miss. The 31 on bare oxides and graphite were 18% off, which passes (rev-vdW-DF2 was 29% off, and misses). The 20 prefactors of desorption were 1.5 decades off, mostly too high, which only just passes, but is no better than guessing one value for all. The 16 free-energy barriers to a first reaction on metals were 26% off, mostly too low, which misses (rev-vdW-DF2 was 26% off, mostly too low, and misses). The 14 free-energy barriers to a layer's decomposition on metals were 51% off, mostly too high, which misses, and is no better than guessing one value for all (rev-vdW-DF2 was 50% off, and misses). The worst was four times too high, in a perfect layer that left its fragments no free site, and 3 more layers gave no value. The 10 chances that a precursor reacts at a collision were 4.2 decades off, too high in 8, which misses, and is no better than guessing one value for all (rev-vdW-DF2 was 4.0 decades off, too high in 8, and misses). About half of those references are our estimates from the dose that saturates a face, whereas the calculation is for its best site. The 12 chances that H₂ or CH₄ reacts at a collision with a metal were 1.6 decades off, too high in 12, which passes (rev-vdW-DF2 was 1.0 decades off, too high in 10, and passes). The 43 full layers' densities were 27% off, which misses. On metals the outcome was right for 42 of 43 molecules that react on heating, and 18 of 27 that leave whole, which misses. Another 5 of its slowest cases hadn't ended. No rate was checked for a precursor of Mo, Ru or Hf, on a native oxide, or for any precursor on a layer. These are calculated steps on ideal slabs, and no forecast of whether or where a film grows, even where the methods agree. A rule that we built on such steps called 22 of 50 published cases of selective deposition rightly (44%), where always saying “no selectivity” gets 25."], "members": [{"member": "Cu₂O(100) with 5.6 bridging OH per nm² (a model of copper's native oxide)", "note": "O–H* + Zr(NMe₂)₄ → O–Zr(NMe₂)₃* + HNMe₂. A path with no barrier was found. Its path starts from a shallow minimum 0.35 eV above the bound molecule in r²SCAN+rVV10, so a molecule that has settled needs at least that much. In r²SCAN+rVV10 that rate is 10^4.1 s⁻¹. The face has rearranged under the bound molecule, in that 2 of its Cu–O bonds parted. The binding includes that, and no barrier to it was searched for.", "r²SCAN+rVV10": 0.92, "rev-vdW-DF2": 0.92, "optB88-vdW": 0.92, "HSE06-D3(BJ)": 0.92}, {"member": "TiN(111), with a full layer of O in the places of the next N, and H on one O in three", "note": "O–H* + Zr(NMe₂)₄ → O–Zr(NMe₂)₃* + HNMe₂, with further changes of bonds. A path with no barrier was found. Bonds other than its own changed too, and the energies include that. In r²SCAN+rVV10 that rate is 10^4.1 s⁻¹. The search for poses also met a reacted state (Zr(NMe₂)₄ → ZrC₈H₂₄N₄(H₂)*, with what it took from the face in brackets) at about -3.9 eV in r²SCAN+rVV10, below the bound molecule and every product on the surface that is given. No path to it is given, so the molecule may be held more firmly than these values and rates suggest. Our oxidised TiN ends in a closed, ordered layer, in which each O is bonded to three Ti, with no terminal OH or open Ti. In r²SCAN+rVV10 at 250 °C, eight inhibitors reacted 3 to 26 decades more slowly on it than on our amorphous TiO₂, so a real, disordered oxide on TiN may be far more reactive.", "r²SCAN+rVV10": 0.92, "rev-vdW-DF2": 0.92, "optB88-vdW": 0.92}, {"member": "a disordered RuO₂ layer on Ru(0001), with 3.8 OH per nm² (a model of ruthenium's native oxide)", "note": "O–H* + Zr(NMe₂)₄ → O–Zr(NMe₂)₃* + HNMe₂. In r²SCAN+rVV10 its products lie 1.08 eV above that top, which can matter more to its rate. In r²SCAN+rVV10 that rate is 10^4.1 s⁻¹. Even unreacted, the molecule stays bound for over a second. The face has rearranged under the bound molecule, in that 1 of its Ru–O bonds parted. The binding includes that, and no barrier to it was searched for. In r²SCAN+rVV10 the sizes of the face's moments grow by 3 μB in all under the bound molecule, and the binding includes that change.", "r²SCAN+rVV10": 0.92, "rev-vdW-DF2": 0.92, "optB88-vdW": 0.92}, {"member": "amorphous Si₃N₄ with 4.3 NH₂ and 4.3 NH per nm²", "note": "N–H* + Zr(NMe₂)₄ → N–Zr(NMe₂)₃* + HNMe₂. A neighbouring proton served, and at the path's end its group hasn't got the reacting group's own in return. In r²SCAN+rVV10 its products lie 0.57 eV above that top, which can matter more to its rate. In r²SCAN+rVV10 that rate is 10^2.5 s⁻¹.", "r²SCAN+rVV10": 1.09, "rev-vdW-DF2": 1.37, "optB88-vdW": 1.08, "HSE06-D3(BJ)": 1.1}, {"member": "bare Co(0001)", "note": "Zr(NMe₂)₄ → C₈H₂₃N₄Zr* + H*, by C–H scission. In r²SCAN+rVV10 that rate is 10^4.1 s⁻¹. By r²SCAN+rVV10 at 250 °C its H could return within a second, so its rate holds only if that H is carried off. Even unreacted, the molecule stays bound for over a second. The bound molecule comes within 2.5 Å of its periodic image, so its energy includes that contact.", "r²SCAN+rVV10": 0.92, "rev-vdW-DF2": 0.92, "optB88-vdW": 0.92}, {"member": "bare Cu(111)", "note": "Zr(NMe₂)₄ → C₈H₂₃N₄Zr* + H*, by C–H scission. In r²SCAN+rVV10 that rate is 10^4.1 s⁻¹. By r²SCAN+rVV10 at 250 °C its H could return within a second, so its rate holds only if that H is carried off. The bound molecule comes within 2.7 Å of its periodic image, so its energy includes that contact.", "r²SCAN+rVV10": 0.92, "rev-vdW-DF2": 1.04, "optB88-vdW": 0.93}, {"member": "bare Mo(110)", "note": "Zr(NMe₂)₄ → C₈H₂₃N₄Zr* + H*, by C–H scission. In r²SCAN+rVV10 that rate is 10^4.1 s⁻¹. Even unreacted, the molecule stays bound for over a second. The bound molecule comes within 3.0 Å of its periodic image, so its energy includes that contact.", "r²SCAN+rVV10": 0.92, "rev-vdW-DF2": 0.92, "optB88-vdW": 0.92}, {"member": "bare Ru(0001)", "note": "Zr(NMe₂)₄ → C₈H₂₃N₄Zr* + H*, by C–H scission. In r²SCAN+rVV10 that rate is 10^4.1 s⁻¹. Even unreacted, the molecule stays bound for over a second. The bound molecule comes within 2.8 Å of its periodic image, so its energy includes that contact.", "r²SCAN+rVV10": 0.92, "rev-vdW-DF2": 0.92, "optB88-vdW": 0.92}, {"member": "bare TiN(100)", "note": "Zr(NMe₂)₄ → C₈H₂₃N₄Zr* + H*, by C–H scission, on the face's metal atoms. In r²SCAN+rVV10 that rate is 10^4.1 s⁻¹. By r²SCAN+rVV10 at 250 °C its H could return within a second, so its rate holds only if that H is carried off. Even unreacted, the molecule stays bound for over a second.", "r²SCAN+rVV10": 0.93, "rev-vdW-DF2": 0.93, "optB88-vdW": 0.94}, {"member": "bare W(110)", "note": "Zr(NMe₂)₄ → C₈H₂₃N₄Zr* + H*, by C–H scission. In r²SCAN+rVV10 that rate is 10^4.1 s⁻¹. Even unreacted, the molecule stays bound for over a second.", "r²SCAN+rVV10": 0.92, "rev-vdW-DF2": 0.92, "optB88-vdW": 0.92}, {"member": "hydroxylated monoclinic ZrO₂(-111), with 4.5 bridging OH per nm²", "note": "O–H* + Zr(NMe₂)₄ → O–Zr(NMe₂)₃* + HNMe₂. Its top is the highest structure on the lowest way through all that DFT's search calculated, and may be no true saddle. In r²SCAN+rVV10 that rate is 10^4.1 s⁻¹. Even unreacted, the molecule stays bound for over a second. The face has rearranged under the bound molecule, in that 1 of its Zr–O bonds parted. The binding includes that, and no barrier to it was searched for.", "r²SCAN+rVV10": 0.92, "rev-vdW-DF2": 0.92, "optB88-vdW": 0.92, "HSE06-D3(BJ)": 0.92, "ωB97M-V": 0.92}, {"member": "methylated amorphous SiO₂ (a model of SiOCH), with 2.8 Si–CH₃ and 1.4 OH per nm²", "note": "O–H* + Zr(NMe₂)₄ → O–Zr(NMe₂)₃* + HNMe₂. A path with no barrier was found. In r²SCAN+rVV10 that rate is 10^4.1 s⁻¹.", "r²SCAN+rVV10": 0.92, "rev-vdW-DF2": 0.92, "optB88-vdW": 0.92, "HSE06-D3(BJ)": 0.92, "ωB97M-V": 0.92}]}, {"quantity": "the fastest reaction's barrier from the bound molecule, in eV", "methods_and_checks": ["Plane-wave PAW DFT on slabs in the DFT code. Learned potentials proposed the structures, r²SCAN+rVV10 converged them, and any other method is a single point on those. Energies have no zero-point terms. The fastest of the searched reactions is taken for each member, by transition-state theory at 250 °C and 10 Pa, so its sort can change along the series. No rate can exceed the gas's collisions with a site. A star marks what is bound to the surface, and an amorphous face is one small patch, whose sites may not be typical. A product can fall back until its by-product leaves, or until a further step uses it up, which is assumed to take a second. An H atom that splits off an arriving molecule on a metal is assumed not to return. This method's transition states missed our check against measurements: r²SCAN+rVV10 put 18 of 19, mostly of small molecules on silicon and metals, lower against the gas than experiments do, and was off by 0.38 eV on average (76% of their mean size, or 3.7 decades in a rate at 250 °C), and rev-vdW-DF2 by 0.30 eV (59%). A second check judged r²SCAN+rVV10's mean errors by pass marks that we fixed beforehand. Its measurements are mostly of small molecules, and its desorptions mostly of weakly bound ones, near 200 K. The 55 free-energy barriers to desorption from metals were 22% off, mostly too high, which passes, but is no better than guessing one value for all (rev-vdW-DF2 was 30% off, mostly too low, and misses). Without Au and Ag r²SCAN+rVV10's error is 32%, which would miss. The 31 on bare oxides and graphite were 18% off, which passes (rev-vdW-DF2 was 29% off, and misses). The 20 prefactors of desorption were 1.5 decades off, mostly too high, which only just passes, but is no better than guessing one value for all. The 16 free-energy barriers to a first reaction on metals were 26% off, mostly too low, which misses (rev-vdW-DF2 was 26% off, mostly too low, and misses). The 14 free-energy barriers to a layer's decomposition on metals were 51% off, mostly too high, which misses, and is no better than guessing one value for all (rev-vdW-DF2 was 50% off, and misses). The worst was four times too high, in a perfect layer that left its fragments no free site, and 3 more layers gave no value. The 10 chances that a precursor reacts at a collision were 4.2 decades off, too high in 8, which misses, and is no better than guessing one value for all (rev-vdW-DF2 was 4.0 decades off, too high in 8, and misses). About half of those references are our estimates from the dose that saturates a face, whereas the calculation is for its best site. The 12 chances that H₂ or CH₄ reacts at a collision with a metal were 1.6 decades off, too high in 12, which passes (rev-vdW-DF2 was 1.0 decades off, too high in 10, and passes). The 43 full layers' densities were 27% off, which misses. On metals the outcome was right for 42 of 43 molecules that react on heating, and 18 of 27 that leave whole, which misses. Another 5 of its slowest cases hadn't ended. No rate was checked for a precursor of Mo, Ru or Hf, on a native oxide, or for any precursor on a layer. These are calculated steps on ideal slabs, and no forecast of whether or where a film grows, even where the methods agree. A rule that we built on such steps called 22 of 50 published cases of selective deposition rightly (44%), where always saying “no selectivity” gets 25."], "members": [{"member": "a disordered RuO₂ layer on Ru(0001), with 3.8 OH per nm² (a model of ruthenium's native oxide)", "note": "O–H* + Zr(NMe₂)₄ → O–Zr(NMe₂)₃* + HNMe₂. In r²SCAN+rVV10 its products lie 1.08 eV above that top, which can matter more to its rate. The face has rearranged under the bound molecule, in that 1 of its Ru–O bonds parted. The binding includes that, and no barrier to it was searched for. In r²SCAN+rVV10 the sizes of the face's moments grow by 3 μB in all under the bound molecule, and the binding includes that change.", "r²SCAN+rVV10": 0.15, "rev-vdW-DF2": 0.16, "optB88-vdW": 0.18}, {"member": "amorphous Si₃N₄ with 4.3 NH₂ and 4.3 NH per nm²", "note": "N–H* + Zr(NMe₂)₄ → N–Zr(NMe₂)₃* + HNMe₂. A neighbouring proton served, and at the path's end its group hasn't got the reacting group's own in return. In r²SCAN+rVV10 its products lie 0.57 eV above that top, which can matter more to its rate.", "r²SCAN+rVV10": 0.25, "rev-vdW-DF2": 0.31, "optB88-vdW": 0.35, "HSE06-D3(BJ)": 0.36, "ωB97M-V": 0.31}, {"member": "bare Co(0001)", "note": "Zr(NMe₂)₄ → C₈H₂₃N₄Zr* + H*, by C–H scission. The bound molecule comes within 2.5 Å of its periodic image, so its energy includes that contact.", "r²SCAN+rVV10": 0.63, "rev-vdW-DF2": 0.68, "optB88-vdW": 0.76}, {"member": "bare Cu(111)", "note": "Zr(NMe₂)₄ → C₈H₂₃N₄Zr* + H*, by C–H scission. The bound molecule comes within 2.7 Å of its periodic image, so its energy includes that contact.", "r²SCAN+rVV10": 0.86, "rev-vdW-DF2": 0.75, "optB88-vdW": 0.82}, {"member": "bare Mo(110)", "note": "Zr(NMe₂)₄ → C₈H₂₃N₄Zr* + H*, by C–H scission. The bound molecule comes within 3.0 Å of its periodic image, so its energy includes that contact.", "r²SCAN+rVV10": 0.46, "rev-vdW-DF2": 0.42, "optB88-vdW": 0.48}, {"member": "bare Ru(0001)", "note": "Zr(NMe₂)₄ → C₈H₂₃N₄Zr* + H*, by C–H scission. The bound molecule comes within 2.8 Å of its periodic image, so its energy includes that contact.", "r²SCAN+rVV10": 0.42, "rev-vdW-DF2": 0.39, "optB88-vdW": 0.48}, {"member": "bare TiN(100)", "note": "Zr(NMe₂)₄ → C₈H₂₃N₄Zr* + H*, by C–H scission, on the face's metal atoms.", "r²SCAN+rVV10": 0.89, "rev-vdW-DF2": 0.95, "optB88-vdW": 0.97}, {"member": "bare W(110)", "note": "Zr(NMe₂)₄ → C₈H₂₃N₄Zr* + H*, by C–H scission.", "r²SCAN+rVV10": 0.39, "rev-vdW-DF2": 0.37, "optB88-vdW": 0.43}, {"member": "hydroxylated monoclinic ZrO₂(-111), with 4.5 bridging OH per nm²", "note": "O–H* + Zr(NMe₂)₄ → O–Zr(NMe₂)₃* + HNMe₂. Its top is the highest structure on the lowest way through all that DFT's search calculated, and may be no true saddle. The face has rearranged under the bound molecule, in that 1 of its Zr–O bonds parted. The binding includes that, and no barrier to it was searched for.", "r²SCAN+rVV10": 0.15, "rev-vdW-DF2": 0.12, "optB88-vdW": 0.14, "HSE06-D3(BJ)": 0.16, "ωB97M-V": 0.25}]}]}